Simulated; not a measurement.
{"material": "amorphous Si₈₇Y₈B₅ oxide", "family": "silicate glasses and oxynitrides", "design": {"base": "Si", "second": "Y", "second_percent": 8, "third": "B", "third_percent": 5, "fourth": null, "fourth_percent": 0, "nitrogen": 0}, "nominal_atomic_percent": {"B": 1.7, "O": 65.93, "Si": 29.64, "Y": 2.73}, "method": "One cell of this glass, which learned potentials quenched from the melt and DFT then relaxed. One cell's values scatter about the glass's. Springs kept the hot anions from pairing. So fast a quench leaves more disorder than a real glass has, and the composition may really crystallise or unmix. VASP then calculated the cells in r²SCAN+rVV10 at one k-point, without spin. A cell counts as relaxed if no force is over 0.15 eV/Å. A learned potential proposes how the ions follow a strain or a field, and directions in which it slides are pinned. That can leave one cell's modulus a fifth too high. The moduli are Voigt's averages, an upper bound. Neighbours are counted within 1.32 times the cation's usual distance to its three nearest anions, and their means are over the cations. The mean bond length averages each kind of bond's median. The formation energy is from the elements' crystals and molecules, whose runs had their own cutoff and k-meshes, with no correction. The electrons' responses are plain r²SCAN's. The spectrum is of independent electrons on a finer mesh, with the empty bands raised by HSE06's shift. Tauc's line is fitted where α is 30,000 to 200,000 per cm, and no gap is given where it ends well below the cells' lowest transitions. The index is at 633 nm, from ε∞ in a finite field, with that spectrum's dispersion.", "check_against_measurements": {"summary": "Against measurements on dense films and bulk glasses of oxides and oxynitrides, this method's mean error, and its root-mean-square error in a change, were: density 1% low and 5% (45 cases); Young's modulus 18% low and 21% (29 cases); index 1% high and 3% (34 cases); dielectric constant κ 3% low and 37% (76 cases); Tauc gap 13% low and 23% (31 cases, and 1 with no value). Over amorphous materials of all sorts, they were 1% high and 2% for 50 bond lengths, and 1% high and 13% for 53 coordination numbers. No formation energy or thermal conductivity was compared.", "properties": {"density": {"bar": "met", "least_change_taken_as_resolved": "12%"}, "Young's modulus": {"bar": "missed, with an error in a change of 21% (23% among films), against a bar of 11% and 64% for predicting no change", "least_change_taken_as_resolved": "26%"}, "refractive index": {"bar": "missed, with an error in a change of 4.1% among films, against a bar of 3.5% and 19% for predicting no change", "least_change_taken_as_resolved": "7%"}, "dielectric constant κ": {"bar": "missed, with an error in a change of 37% (45% among films), against a bar of 15% and 90% for predicting no change", "least_change_taken_as_resolved": "57%"}, "Tauc gap": {"bar": "missed, with an error in a change of 23%, against a bar of 9% and 39% for predicting no change", "least_change_taken_as_resolved": "26%"}, "mean bond length": {"bar": "missed, with an error in a change of 2.7% among films, against a bar of 2% and 22% for predicting no change", "least_change_taken_as_resolved": "4%"}, "mean coordination number": {"bar": "missed, with an error in a change of 13% (15% among films), against a bar of 10% and 69% for predicting no change", "least_change_taken_as_resolved": "17%"}}}, "atoms_in_the_cell": {"B": 1, "O": 66, "Si": 30, "Y": 3}, "density_g_per_cm3": 2.475, "mean_coordination": 4.059, "mean_bond_length_angstrom": 1.677, "formation_energy_ev_per_atom": -3.006, "static_dielectric_constant": 5.712, "refractive_index": 1.508, "tauc_gap_ev": 6.526, "electronic_dielectric_constant": 2.247, "hse06_gap_between_levels_at_gamma_ev": 5.972, "failures": ["It gave no elastic constants. They came out unstable, which this method's noise can cause."], "structure_from_the_learned_potential": {"cubic_cell_side_angstrom": 11.35, "positions_angstrom": {"B": [[2.673, 8.455, 9.866]], "O": [[9.055, 6.298, 7.928], [8.709, 3.167, 4.578], [5.225, 4.498, 10.65], [10.164, 5.032, 5.901], [3.662, 6.282, 4.045], [4.839, 3.506, 8.261], [6.008, 1.146, 6.467], [1.05, 0.319, 9.285], [2.319, 8.609, 3.96], [5.562, 0.187, 8.983], [3.912, 8.588, 9.44], [7.123, 0.073, 11.152], [10.542, 4.307, 3.359], [2.619, 7.623, 6.373], [2.062, 9.033, 10.972], [2.86, 1.001, 4.894], [3.213, 5.52, 8.527], [2.854, 7.293, 1.791], [1.796, 7.563, 9.172], [1.143, 5.27, 1.878], [4.971, 1.75, 3.625], [2.408, 5.772, 10.987], [8.824, 0.675, 6.036], [2.565, 2.087, 2.531], [4.266, 5.119, 6.292], [5.217, 10.002, 6.82], [9.279, 7.42, 5.41], [6.919, 0.875, 2.291], [0.227, 8.547, 5.487], [11.247, 7.286, 11.289], [6.702, 9.681, 1.896], [0.151, 2.959, 5.336], [10.423, 0.58, 10.524], [9.925, 9.164, 3.471], [6.728, 9.629, 4.578], [9.835, 5.751, 1.447], [10.204, 10.755, 7.896], [3.571, 0.601, 7.401], [0.64, 5.159, 9.124], [3.354, 2.786, 0.074], [6.653, 2.389, 9.889], [2.135, 10.151, 6.119], [1.583, 0.902, 0.431], [9.597, 4.238, 9.613], [8.112, 0.543, 8.682], [10.995, 9.418, 9.936], [7.123, 4.855, 8.986], [5.654, 4.5, 4.029], [1.101, 1.104, 6.763], [4.776, 8.541, 3.159], [7.612, 5.469, 5.808], [3.804, 4.886, 1.56], [6.183, 7.73, 6.476], [4.314, 0.709, 1.267], [2.282, 3.444, 7.124], [0.445, 2.867, 10.424], [8.7, 6.489, 10.513], [7.128, 7.327, 3.147], [0.025, 9.572, 1.232], [9.04, 10.826, 1.637], [7.844, 9.81, 7.017], [11.099, 6.864, 3.491], [9.12, 8.279, 1.059], [5.635, 3.006, 1.396], [3.243, 3.641, 4.474], [11.123, 3.011, 7.906]], "Si": [[4.255, 4.915, 4.651], [3.611, 4.281, 7.522], [2.905, 1.558, 1.043], [6.384, 8.729, 3.205], [9.891, 9.463, 1.883], [1.838, 8.692, 5.514], [0.471, 8.828, 11.196], [10.189, 3.782, 4.861], [7.464, 10.97, 1.317], [10.468, 8.004, 4.479], [6.567, 9.238, 6.189], [0.578, 1.258, 10.556], [10.932, 10.889, 9.304], [0.855, 2.677, 6.765], [3.376, 2.142, 3.93], [8.604, 5.476, 9.242], [9.694, 6.949, 0.344], [11.114, 3.818, 9.29], [1.949, 5.999, 9.47], [8.721, 11.142, 7.352], [11.057, 5.57, 2.535], [5.453, 1.552, 2.079], [6.882, 0.782, 9.687], [4.5, 3.837, 0.56], [2.425, 0.338, 6.309], [2.515, 5.829, 1.233], [3.431, 7.686, 3.262], [5.13, 0.195, 7.41], [8.973, 6.083, 6.32], [5.984, 3.777, 9.4]], "Y": [[7.326, 1.472, 4.867], [4.317, 7.584, 7.545], [7.522, 5.331, 3.755]]}}, "structure_relaxed_by_dft": {"cubic_cell_side_angstrom": 11.344, "positions_angstrom": {"B": [[2.663, 8.471, 9.815]], "O": [[9.091, 6.311, 7.948], [8.725, 3.266, 4.556], [5.226, 4.478, 10.658], [10.19, 5.072, 5.887], [3.806, 6.261, 4.015], [4.843, 3.498, 8.273], [5.9, 1.28, 6.529], [1.045, 0.339, 9.28], [2.292, 8.5, 3.951], [5.529, 0.198, 9.0], [3.899, 8.608, 9.37], [7.114, 0.084, 11.157], [10.659, 4.286, 3.359], [2.668, 7.611, 6.379], [2.05, 9.042, 10.925], [2.831, 1.027, 4.93], [3.2, 5.501, 8.504], [2.936, 7.278, 1.768], [1.777, 7.561, 9.139], [1.168, 5.307, 1.846], [4.936, 1.711, 3.63], [2.446, 5.789, 10.954], [8.696, 0.782, 6.037], [2.543, 2.056, 2.525], [4.269, 5.079, 6.287], [5.268, 10.064, 6.779], [9.227, 7.396, 5.361], [6.904, 0.856, 2.308], [0.227, 8.43, 5.517], [11.23, 7.295, 11.256], [6.714, 9.662, 1.877], [0.163, 2.964, 5.359], [10.388, 0.592, 10.496], [9.96, 9.199, 3.493], [6.758, 9.613, 4.556], [9.851, 5.706, 1.417], [10.198, 10.829, 7.846], [3.506, 0.523, 7.431], [0.636, 5.153, 9.128], [3.345, 2.732, 0.056], [6.667, 2.392, 9.886], [2.087, 10.125, 6.042], [1.545, 0.874, 0.445], [9.585, 4.245, 9.63], [8.08, 0.526, 8.68], [10.976, 9.433, 9.889], [7.118, 4.87, 8.986], [5.728, 4.367, 4.113], [1.055, 1.068, 6.771], [4.763, 8.602, 3.185], [7.605, 5.448, 5.895], [3.796, 4.835, 1.554], [6.202, 7.755, 6.475], [4.287, 0.654, 1.274], [2.29, 3.394, 7.138], [0.436, 2.87, 10.444], [8.676, 6.502, 10.524], [7.077, 7.308, 3.138], [0.027, 9.575, 1.206], [9.045, 10.822, 1.624], [7.888, 9.815, 6.978], [11.052, 6.87, 3.443], [9.131, 8.251, 1.116], [5.611, 2.948, 1.393], [3.242, 3.647, 4.433], [11.111, 3.002, 7.926]], "Si": [[4.306, 4.868, 4.648], [3.61, 4.25, 7.523], [2.884, 1.511, 1.039], [6.378, 8.738, 3.195], [9.902, 9.469, 1.894], [1.835, 8.633, 5.507], [0.458, 8.839, 11.153], [10.229, 3.814, 4.85], [7.467, 10.968, 1.325], [10.451, 7.988, 4.468], [6.593, 9.263, 6.164], [0.555, 1.256, 10.563], [10.914, 10.912, 9.266], [0.848, 2.647, 6.787], [3.346, 2.129, 3.926], [8.601, 5.488, 9.252], [9.691, 6.94, 0.355], [11.1, 3.817, 9.307], [1.945, 6.004, 9.449], [8.697, 11.187, 7.323], [11.074, 5.561, 2.506], [5.429, 1.499, 2.085], [6.864, 0.78, 9.694], [4.49, 3.785, 0.553], [2.38, 0.305, 6.31], [2.552, 5.828, 1.205], [3.473, 7.663, 3.253], [5.09, 0.226, 7.427], [8.98, 6.09, 6.343], [5.994, 3.775, 9.403]], "Y": [[7.204, 1.713, 4.941], [4.366, 7.528, 7.546], [7.535, 5.37, 3.822]]}}, "run_times": ["melt and quench on the learned potential PET-MAD-S 1.6 (with VASP's single points, to correct its pressure), 6 runs (100 to 102 atoms): 3,310 to 10,684 s each on 4 vCPUs (AMD EPYC, Intel Xeon).", "r²SCAN+rVV10 relaxation in VASP, 6 runs (100 to 102 atoms): 381 to 1,146 s each on 16 vCPUs (AMD EPYC, Intel Xeon).", "r²SCAN response to a field in VASP, 4 runs (100 to 102 atoms): 1,002 to 2,044 s each on 16 vCPUs (AMD EPYC, Intel Xeon).", "r²SCAN+rVV10 force constants in VASP, 4 runs (100 to 102 atoms): 573 to 819 s each on 16 vCPUs (AMD EPYC).", "r²SCAN+rVV10 elastic constants in VASP, with no result: 1,396 s on 16 vCPUs (AMD EPYC).", "HSE06 levels in VASP, 4 runs (100 to 102 atoms): 144 to 745 s each on 16 vCPUs (AMD EPYC).", "r²SCAN optical spectrum in VASP, 4 runs (100 to 102 atoms): 519 to 783 s each on 16 vCPUs (AMD EPYC, Intel Xeon).", "r²SCAN+rVV10 elastic constants in VASP, 5 runs (100 to 102 atoms): 810 to 1,626 s each on 16 vCPUs (AMD EPYC, Intel Xeon).", "r²SCAN response to a field in VASP (again, by damped steps, as the Born charges had missed their sum rule) (100 atoms): 2,376 s on 16 vCPUs (AMD EPYC)."]}